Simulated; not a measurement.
{"material": "amorphous La₆₉Si₁₄Ta₁₂Al₅ oxide", "family": "amorphous high-κ oxides", "design": {"base": "La", "second": "Al", "second_percent": 5, "third": "Si", "third_percent": 14, "fourth": "Ta", "fourth_percent": 12, "nitrogen": 0}, "nominal_atomic_percent": {"Al": 1.86, "La": 25.65, "O": 62.83, "Si": 5.2, "Ta": 4.46}, "method": "One cell of this glass, which learned potentials quenched from the melt and DFT then relaxed. One cell's values scatter about the glass's. Springs kept the hot anions from pairing. So fast a quench leaves more disorder than a real glass has, and the composition may really crystallise or unmix. VASP then calculated the cells in r²SCAN+rVV10 at one k-point, without spin. A cell counts as relaxed if no force is over 0.15 eV/Å. A learned potential proposes how the ions follow a strain or a field, and directions in which it slides are pinned. That can leave one cell's modulus a fifth too high. The moduli are Voigt's averages, an upper bound. Neighbours are counted within 1.32 times the cation's usual distance to its three nearest anions, and their means are over the cations. The mean bond length averages each kind of bond's median. The formation energy is from the elements' crystals and molecules, whose runs had their own cutoff and k-meshes, with no correction. The electrons' responses are plain r²SCAN's. The spectrum is of independent electrons on a finer mesh, with the empty bands raised by HSE06's shift. Tauc's line is fitted where α is 30,000 to 200,000 per cm, and no gap is given where it ends well below the cells' lowest transitions. The index is at 633 nm, from ε∞ in a finite field, with that spectrum's dispersion.", "check_against_measurements": {"summary": "Against measurements on dense films and bulk glasses of oxides and oxynitrides, this method's mean error, and its root-mean-square error in a change, were: density 1% low and 5% (45 cases); Young's modulus 18% low and 21% (29 cases); index 1% high and 3% (34 cases); dielectric constant κ 3% low and 37% (76 cases); Tauc gap 13% low and 23% (31 cases, and 1 with no value). Over amorphous materials of all sorts, they were 1% high and 2% for 50 bond lengths, and 1% high and 13% for 53 coordination numbers. No formation energy or thermal conductivity was compared.", "properties": {"density": {"bar": "met", "least_change_taken_as_resolved": "12%"}, "Young's modulus": {"bar": "missed, with an error in a change of 21% (23% among films), against a bar of 11% and 64% for predicting no change", "least_change_taken_as_resolved": "26%"}, "refractive index": {"bar": "missed, with an error in a change of 4.1% among films, against a bar of 3.5% and 19% for predicting no change", "least_change_taken_as_resolved": "7%"}, "dielectric constant κ": {"bar": "missed, with an error in a change of 37% (45% among films), against a bar of 15% and 90% for predicting no change", "least_change_taken_as_resolved": "57%"}, "Tauc gap": {"bar": "missed, with an error in a change of 23%, against a bar of 9% and 39% for predicting no change", "least_change_taken_as_resolved": "26%"}, "mean bond length": {"bar": "missed, with an error in a change of 2.7% among films, against a bar of 2% and 22% for predicting no change", "least_change_taken_as_resolved": "4%"}, "mean coordination number": {"bar": "missed, with an error in a change of 13% (15% among films), against a bar of 10% and 69% for predicting no change", "least_change_taken_as_resolved": "17%"}}}, "known_limit": "In the comparison with measurements, five of nine films with much La or Zr had a calculated κ of 1.6 to 1.8 times the measured one, though two of LaLuO₃ had a third too little. So a rise in κ that comes from adding either may not be real.", "atoms_in_the_cell": {"Al": 2, "La": 26, "O": 62, "Si": 5, "Ta": 4}, "density_g_per_cm3": 6.079, "youngs_modulus_gpa": 65.271, "mean_coordination": 6.351, "mean_bond_length_angstrom": 2.358, "formation_energy_ev_per_atom": -3.545, "static_dielectric_constant": 24.089, "refractive_index": 2.004, "tauc_gap_ev": 5.206, "bulk_modulus_gpa": 66.483, "shear_modulus_gpa": 24.421, "electronic_dielectric_constant": 3.899, "hse06_gap_between_levels_at_gamma_ev": 4.784, "failures": [], "structure_from_the_learned_potential": {"cubic_cell_side_angstrom": 11.507, "positions_angstrom": {"Al": [[6.098, 11.122, 7.966], [1.248, 10.807, 3.59]], "La": [[3.585, 0.711, 1.861], [7.129, 2.345, 10.984], [4.473, 3.31, 5.781], [0.84, 3.408, 7.323], [1.754, 3.208, 3.875], [3.915, 4.199, 0.987], [9.797, 5.005, 9.373], [9.445, 10.007, 9.221], [3.952, 1.812, 9.433], [11.483, 9.568, 0.509], [6.587, 11.15, 3.871], [4.468, 8.376, 8.261], [6.868, 5.696, 6.988], [9.909, 9.125, 3.881], [6.525, 5.841, 11.196], [0.343, 2.38, 11.272], [11.252, 5.659, 1.808], [2.597, 11.233, 6.197], [3.129, 8.059, 1.9], [6.078, 7.257, 3.512], [10.36, 2.047, 3.381], [11.316, 7.633, 6.949], [7.855, 2.056, 6.72], [6.426, 10.027, 0.522], [1.232, 6.652, 10.058], [7.059, 3.398, 3.21]], "O": [[4.713, 5.672, 5.292], [5.97, 7.998, 6.505], [2.427, 10.214, 0.69], [3.871, 7.764, 4.018], [5.326, 6.015, 8.948], [3.914, 2.943, 3.018], [10.516, 0.392, 1.27], [8.251, 0.16, 11.27], [0.379, 10.409, 5.113], [8.951, 9.035, 11.274], [8.963, 6.337, 11.36], [0.331, 3.397, 1.979], [11.415, 1.56, 5.938], [7.271, 7.702, 1.241], [9.403, 4.625, 2.956], [5.051, 3.186, 10.724], [10.172, 6.823, 4.891], [6.893, 9.637, 8.579], [0.177, 5.655, 8.038], [2.262, 10.191, 9.557], [4.152, 8.765, 10.721], [2.605, 2.155, 0.135], [2.326, 4.644, 5.701], [0.04, 4.923, 11.135], [7.717, 4.237, 9.908], [6.24, 3.545, 7.121], [2.978, 10.778, 3.932], [1.139, 7.489, 0.694], [9.475, 0.431, 7.728], [4.748, 6.396, 1.558], [8.441, 1.809, 1.845], [7.504, 5.49, 4.62], [3.471, 3.957, 8.236], [9.057, 4.713, 6.811], [11.419, 11.29, 10.207], [1.119, 0.982, 3.146], [6.484, 4.132, 1.146], [11.214, 4.101, 4.934], [9.621, 9.523, 6.517], [0.515, 9.525, 2.685], [3.264, 5.35, 10.518], [2.966, 6.631, 8.333], [6.323, 1.104, 8.807], [7.642, 8.92, 4.668], [6.973, 10.936, 6.415], [10.938, 3.036, 9.187], [8.406, 7.572, 7.602], [2.068, 5.843, 3.251], [1.932, 7.593, 5.941], [5.852, 0.598, 1.799], [5.44, 9.427, 2.44], [4.38, 11.353, 10.931], [0.5, 10.65, 7.658], [2.691, 1.895, 6.016], [9.382, 0.086, 4.76], [1.711, 1.18, 8.782], [4.402, 10.742, 7.68], [8.354, 10.615, 2.207], [9.923, 7.845, 1.845], [8.735, 2.969, 4.806], [11.126, 8.337, 9.307], [6.216, 1.779, 4.841]], "Si": [[3.31, 10.15, 10.838], [8.797, 7.707, 0.686], [3.801, 5.364, 8.98], [1.045, 11.248, 9.07], [8.901, 0.333, 1.251]], "Ta": [[7.606, 8.999, 6.625], [10.554, 11.457, 6.249], [9.504, 4.98, 4.901], [2.89, 6.346, 4.927]]}}, "structure_relaxed_by_dft": {"cubic_cell_side_angstrom": 11.468, "positions_angstrom": {"Al": [[6.106, 11.066, 7.941], [1.258, 10.757, 3.567]], "La": [[3.619, 0.71, 1.869], [7.016, 2.28, 11.003], [4.451, 3.296, 5.698], [0.84, 3.383, 7.302], [1.732, 3.193, 3.861], [3.84, 4.192, 0.999], [9.728, 4.947, 9.346], [9.403, 10.049, 9.198], [3.965, 1.841, 9.305], [11.461, 9.517, 0.485], [6.643, 11.121, 3.856], [4.47, 8.355, 8.259], [6.814, 5.664, 6.962], [9.905, 9.079, 3.838], [6.466, 5.794, 11.175], [0.371, 2.344, 11.22], [11.227, 5.641, 1.812], [2.616, 11.132, 6.169], [3.095, 8.063, 1.91], [6.021, 7.234, 3.528], [10.337, 2.039, 3.373], [11.2, 7.608, 6.941], [7.809, 2.066, 6.721], [6.412, 9.984, 0.511], [1.188, 6.62, 10.002], [7.009, 3.339, 3.182]], "O": [[4.669, 5.673, 5.282], [5.945, 7.968, 6.47], [2.444, 10.197, 0.677], [3.822, 7.777, 4.04], [5.315, 5.999, 8.929], [3.916, 2.937, 3.051], [10.527, 0.366, 1.274], [8.266, 0.161, 11.2], [0.372, 10.34, 5.075], [8.885, 9.02, 11.219], [8.909, 6.316, 11.287], [0.375, 3.395, 1.981], [11.424, 1.558, 5.851], [7.227, 7.669, 1.241], [9.369, 4.587, 2.934], [4.976, 3.233, 10.653], [10.101, 6.793, 4.848], [6.919, 9.585, 8.547], [0.143, 5.63, 8.016], [2.284, 10.166, 9.509], [4.224, 8.779, 10.693], [2.599, 2.162, 0.194], [2.306, 4.616, 5.672], [0.047, 4.883, 11.102], [7.674, 4.16, 9.933], [6.142, 3.516, 7.129], [2.992, 10.739, 3.905], [1.151, 7.454, 0.669], [9.464, 0.49, 7.681], [4.72, 6.383, 1.604], [8.452, 1.793, 1.832], [7.431, 5.433, 4.6], [3.384, 3.979, 8.247], [8.984, 4.636, 6.794], [11.385, 11.248, 10.19], [1.137, 0.973, 3.14], [6.388, 4.085, 1.162], [11.166, 4.096, 4.91], [9.587, 9.526, 6.529], [0.575, 9.452, 2.658], [3.255, 5.418, 10.522], [2.955, 6.649, 8.302], [6.329, 1.09, 8.779], [7.65, 8.865, 4.636], [6.958, 10.886, 6.384], [10.894, 3.01, 9.143], [8.41, 7.484, 7.525], [2.03, 5.84, 3.229], [1.848, 7.58, 5.924], [5.901, 0.684, 1.75], [5.417, 9.463, 2.434], [4.401, 11.37, 10.878], [0.513, 10.66, 7.623], [2.775, 1.836, 6.178], [9.353, 0.077, 4.702], [1.692, 1.228, 8.856], [4.41, 10.688, 7.664], [8.354, 10.552, 2.174], [9.903, 7.819, 1.804], [8.704, 2.94, 4.78], [11.093, 8.35, 9.295], [6.186, 1.75, 4.833]], "Si": [[3.341, 10.15, 10.789], [8.75, 7.682, 0.663], [3.775, 5.377, 8.974], [1.055, 11.229, 9.052], [8.912, 0.315, 1.23]], "Ta": [[7.6, 8.943, 6.592], [10.532, 11.427, 6.202], [9.44, 4.944, 4.876], [2.836, 6.347, 4.92]]}}, "run_times": ["melt and quench on the learned potential PET-MAD-S 1.6 (with VASP's single points, to correct its pressure), 6 runs (99 to 102 atoms): 5,721 to 7,659 s each on 4 vCPUs (AMD EPYC, Intel Xeon).", "r²SCAN+rVV10 relaxation in VASP, 6 runs (99 to 102 atoms): 483 to 3,876 s each on 16 vCPUs (AMD EPYC, Intel Xeon).", "r²SCAN response to a field in VASP, 4 runs (99 to 102 atoms): 1,769 to 2,802 s each on 16 vCPUs (AMD EPYC, Intel Xeon).", "r²SCAN+rVV10 force constants in VASP, 4 runs (99 to 102 atoms): 692 to 1,668 s each on 16 vCPUs (AMD EPYC, Intel Xeon).", "r²SCAN+rVV10 elastic constants in VASP, 6 runs (99 to 102 atoms): 1,438 to 3,128 s each on 16 vCPUs (AMD EPYC, Intel Xeon).", "HSE06 levels in VASP, 4 runs (99 to 102 atoms): 306 to 657 s each on 16 vCPUs (AMD EPYC, Intel Xeon).", "r²SCAN optical spectrum in VASP, 4 runs (99 to 102 atoms): 1,082 to 1,422 s each on 16 vCPUs (AMD EPYC, Intel Xeon)."]}